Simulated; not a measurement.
{"material": "ZrO2 with Ce on 6.25% of the cation sites, with the dopants filling adjacent cation planes in turn, normal to the polar phase's c axis, stress-free", "series": ["ZrO2 with 2 Ce on cation sites, in a cell of 32 formula units, stress-free: the dopants' arrangement changes", "ZrO2 with 2 X on cation sites, in a cell of 32 formula units, with the dopants filling adjacent cation planes in turn, normal to the polar phase's c axis, stress-free: the element X changes", "ZrO2 with n Ce on cation sites, in a cell of 32 formula units, with the dopants filling adjacent cation planes in turn, normal to the polar phase's c axis, stress-free: the number n changes"], "method": "Plane-wave PAW DFT in our DFT code, with static nuclei, in a neutral periodic cell of 32 formula units, Zr30Ce2O64. Structures were searched with the learned potential PET-MAD, which also proposed the steps, and relaxed on r²SCAN+rVV10's forces at the k-point (¼, ¼, ¼). Values in r²SCAN, PBEsol and LDA are each relaxed again in that functional, on its own lattice, and HSE06's are single points on the r²SCAN+rVV10 structures. Energies, gaps and charges are taken on four k-points that include Γ, after a search for lower electronic states, which also tries spin in the main method, and in the others if the gap is narrow. A gap is between the last filled and the first empty level there, a defect's included. The smooth cutoff is centred at 570 eV, or 510 eV in HSE06. The cell's edges are free and its angles held. The polar phase's long axis is a, its polar and spacer layers alternate along b, and its polar axis is c. Space groups are those of the pure oxides. The starting state was tested for a plateau by relaxing its atoms further, towards 0.001 eV/Å, and then its cell if they moved, and any fall of over 0.5 meV per formula unit was kept. The reversed states and any minimum on a route weren't tested so. VASP 6.6.1 repeated the r²SCAN+rVV10 points at (¼, ¼, ¼) and 600 eV. Coordinations are Hoppe's effective ones, with their weighted bond lengths. The dopants' and vacancies' sites aren't searched again in the reversed state, so it can differ in energy. Uniform reversal is a climbing elastic band on which the rows of anions along c are held in step, as is the ions' net shift along a and b. The atoms are otherwise free. A barrier is its top over the starting state. That top wasn't tested for a second unstable direction, so a lower way may lie beside it. The polarisation is half the charge that a reversal moves along c, by Berry phases. Those phases, and the images' and the reversed state's energies, are at (¼, ¼, ¼). The steepest slope is the field along c at which the band's own path would run downhill throughout. Nothing is relaxed in a field, so it only estimates the intrinsic coercive field. Real films switch by nuclei and moving walls, at lower fields. The free path holds no atoms, and its barrier depends on the cell's size. It was searched with PET-MAD, on which its way between the saddles rests. The other methods have only the saddle that is highest in the main one.", "known_errors": ["The checks against measurements give mean differences, for r²SCAN+rVV10 unless another method is named. Our marks were set beforehand. A value's is in brackets, and changes between compositions or stresses have to be within 50% of their size, with 80% going the right way.", "The polarisation by the tetragonal route, against spontaneous ones inferred from Y-doped HfO2 films: 12% off on 3 values (mark 20%). This met our marks.", "That polarisation, against √3 times the remanent one of (111) HfO2 films with Ce, Y or Zr: 2.1 times as large on 5 values (mark 20%); the changes are 46% off; 2 of 2 go the right way. This missed our marks. A remanent value counts only the part of a film that is polar and switches.", "The steepest slope of a uniform reversal's energy against its polarisation, on the route where it's least, against the coercive fields along c of (111) HfO2 films with Ce, Y or Zr: 7.7 times as large on 5 values (mark 50%). This missed our marks. Films switch by nuclei and moving walls.", "Barriers have no measured values. Other dopants weren't checked, nor the effects of vacancies or strain.", "VASP's r²SCAN+rVV10 differs by 4% on 22 barriers (of 74 meV per formula unit on average).", "In undoped crystals, on 24 barriers (of 106 meV per formula unit on average), the differences from the RPA are 5% for r²SCAN+rVV10, 7% for r²SCAN, 5% for PBEsol, 9% for LDA and 12% for HSE06.", "The free path is searched twice, the second time harder, and the lower sound one is kept. ", "Our DFT code warns that the Berry phases' mesh is coarse, but 2×2×4 k-points changed 15 polarisations by 0.3% at most.", "Another quasi-random arrangement of the dopants changed 48 uniform barriers by 11% on average, and 37 meV per formula unit at most."], "starting_state": {"r²SCAN+rVV10": {"a_b_c_A": [5.29, 5.089, 5.109], "volume_per_cation_site_A3": 34.38, "by_element": {"Ce": {"coordination": 6.7, "bond_A": 2.262, "bader_charge_e": 2.41}, "Zr": {"coordination": 6.7, "bond_A": 2.149, "bader_charge_e": 2.69}, "O": {"coordination": 3.4, "bond_A": 2.153, "bader_charge_e": -1.34}}, "mean_anion_shifts_from_fluorite_A": {"tetragonal_along_a": 0.353, "polar_along_c": 0.278, "antipolar_along_c": 0.274}}, "gap_eV": {"r²SCAN+rVV10": 2.39, "HSE06": 3.99}}, "uniform_reversal": {"by the tetragonal structure": {"motion": "The threefold oxygens go back through their fluorite sites, and the same layers end polar.", "barrier_meV_per_formula_unit": {"r²SCAN+rVV10": 29.3, "r²SCAN": 28.8, "PBEsol": 27.9, "HSE06": 28.9, "r²SCAN+rVV10 in VASP": 29.1}, "polarisation_uC_per_cm2": {"r²SCAN+rVV10": 50.9, "r²SCAN": 48.6, "PBEsol": 51.3, "LDA": 53.0}, "steepest_slope_as_a_field_there_and_back_MV_per_cm": {"r²SCAN+rVV10": [8.2, 8.3], "r²SCAN": [8.0, 8.0], "PBEsol": [7.9, 8.0], "LDA": [7.6, 7.6]}, "reversed_state's_energy_meV_per_formula_unit": {"r²SCAN+rVV10": 0.0, "r²SCAN": 0.0, "PBEsol": 0.0, "LDA": 0.0}, "r²SCAN+rVV10": {"tetragonal_minimum": "yes", "anions'_mean_travel_against_the_cations_A": 0.556, "effective_charge_of_an_anion_over_that_travel_e": -1.96, "images": {"charge_switched_uC_per_cm2": [0.0, 7.1, 13.8, 20.2, 26.3, 37.8, 51.0, 64.2, 75.5, 81.5, 87.9, 94.6, 101.7], "energy_meV_per_formula_unit": [0.0, 5.1, 16.4, 26.1, 29.3, 21.3, 13.8, 21.6, 29.3, 26.1, 16.4, 5.2, 0.0], "largest_force_left_eV_per_A": 0.04}}, "top": {"r²SCAN+rVV10": {"a_b_c_A": [5.26, 5.112, 5.119], "volume_per_cation_site_A3": 34.41, "by_element": {"Ce": {"coordination": 7.4, "bond_A": 2.291, "bader_charge_e": 2.42}, "Zr": {"coordination": 6.3, "bond_A": 2.139, "bader_charge_e": 2.69}, "O": {"coordination": 3.2, "bond_A": 2.147, "bader_charge_e": -1.34}}, "mean_anion_shifts_from_fluorite_A": {"tetragonal_along_a": 0.3, "polar_along_c": -0.126, "antipolar_along_c": -0.097}}, "gap_eV": {"r²SCAN+rVV10": 2.53, "HSE06": 4.05}}}, "with the layers changing roles": {"motion": "The spacer layers turn polar as the polar ones turn into spacers. Halfway is the Pbcn structure, or the tetragonal one where the antipolar shift vanishes.", "barrier_meV_per_formula_unit": {"r²SCAN+rVV10": 29.8, "r²SCAN": 29.3, "PBEsol": 28.3, "HSE06": 29.4, "r²SCAN+rVV10 in VASP": 29.6}, "polarisation_uC_per_cm2": {"r²SCAN+rVV10": 50.8, "r²SCAN": 48.6, "PBEsol": 51.3, "LDA": 53.0}, "steepest_slope_as_a_field_there_and_back_MV_per_cm": {"r²SCAN+rVV10": [8.2, 8.8], "r²SCAN": [7.9, 8.3], "PBEsol": [8.0, 8.5], "LDA": [7.4, 7.9]}, "reversed_state's_energy_meV_per_formula_unit": {"r²SCAN+rVV10": -0.8, "r²SCAN": -0.7, "PBEsol": -0.7, "LDA": -0.9}, "antipolar_shift_near_halfway_A": {"r²SCAN+rVV10": 0.01, "r²SCAN": 0.01, "PBEsol": 0.01, "LDA": 0.01}, "r²SCAN+rVV10": {"anions'_mean_travel_against_the_cations_A": 0.556, "effective_charge_of_an_anion_over_that_travel_e": -1.96, "images": {"charge_switched_uC_per_cm2": [0.0, 6.3, 12.5, 18.8, 26.5, 33.6, 41.8, 48.3, 53.0, 59.0, 66.0, 75.0, 83.2, 89.6, 95.2, 101.6], "energy_meV_per_formula_unit": [0.0, 14.0, 24.3, 29.3, 25.5, 18.1, 14.8, 14.8, 17.4, 23.9, 29.8, 24.6, 13.8, 3.9, -0.8], "largest_force_left_eV_per_A": 0.07}}, "top": {"r²SCAN+rVV10": {"a_b_c_A": [5.259, 5.112, 5.119], "volume_per_cation_site_A3": 34.4, "by_element": {"Ce": {"coordination": 7.3, "bond_A": 2.291, "bader_charge_e": 2.42}, "Zr": {"coordination": 6.3, "bond_A": 2.14, "bader_charge_e": 2.69}, "O": {"coordination": 3.2, "bond_A": 2.147, "bader_charge_e": -1.34}}, "mean_anion_shifts_from_fluorite_A": {"tetragonal_along_a": 0.298, "polar_along_c": -0.124, "antipolar_along_c": 0.094}}, "gap_eV": {"r²SCAN+rVV10": 2.56, "HSE06": 4.08}}}, "across the cation planes": {"motion": "The threefold oxygens go on through a plane of cations, by the Pbcm structure. That moves charge the opposite way to the other two routes.", "barrier_meV_per_formula_unit": {"r²SCAN+rVV10": 126.8, "r²SCAN": 140.0, "PBEsol": 132.7, "LDA": 129.3, "HSE06": 161.0, "r²SCAN+rVV10 in VASP": 127.3}, "polarisation_uC_per_cm2": {"r²SCAN+rVV10": 68.2, "r²SCAN": 69.8, "PBEsol": 68.3, "LDA": 68.4}, "steepest_slope_as_a_field_there_and_back_MV_per_cm": {"r²SCAN+rVV10": [13.0, 13.0], "r²SCAN": [13.9, 13.9], "PBEsol": [13.7, 13.7], "LDA": [13.6, 13.6]}, "reversed_state's_energy_meV_per_formula_unit": {"r²SCAN+rVV10": -0.1, "r²SCAN": 0.0, "PBEsol": -0.1, "LDA": -0.1}, "r²SCAN+rVV10": {"anions'_mean_travel_against_the_cations_A": 0.721, "effective_charge_of_an_anion_over_that_travel_e": -2.03, "images": {"charge_switched_uC_per_cm2": [0.0, 8.7, 19.4, 33.6, 50.2, 68.2, 86.0, 102.6, 116.8, 127.6, 136.3], "energy_meV_per_formula_unit": [0.0, 7.6, 31.4, 70.7, 109.9, 126.7, 110.0, 71.0, 31.7, 7.6, -0.1], "largest_force_left_eV_per_A": 0.04}}, "top": {"r²SCAN+rVV10": {"a_b_c_A": [5.315, 5.037, 5.004], "volume_per_cation_site_A3": 33.49, "by_element": {"Ce": {"coordination": 6.5, "bond_A": 2.268, "bader_charge_e": 2.4}, "Zr": {"coordination": 6.1, "bond_A": 2.128, "bader_charge_e": 2.67}, "O": {"coordination": 3.0, "bond_A": 2.122, "bader_charge_e": -1.33}}, "mean_anion_shifts_from_fluorite_A": {"tetragonal_along_a": 0.373, "polar_along_c": 0.625, "antipolar_along_c": 0.625}}, "gap_eV": {"r²SCAN+rVV10": 2.41, "HSE06": 3.91}}}}, "easiest_uniform_route": {"r²SCAN+rVV10": "by the tetragonal structure or with the layers changing roles (within 2 meV)", "r²SCAN": "by the tetragonal structure or with the layers changing roles (within 2 meV)", "PBEsol": "by the tetragonal structure or with the layers changing roles (within 2 meV)", "HSE06": "by the tetragonal structure or with the layers changing roles (within 2 meV)", "r²SCAN+rVV10 in VASP": "by the tetragonal structure or with the layers changing roles (within 2 meV)"}, "lowest_free_path_found": {"search": "PET-MAD relaxed 14 paths, towards 3 reversed states. The one that was kept, by its r²SCAN+rVV10 top, began as the route by the tetragonal structure, taken as a moving front. It has 2 high summits in PET-MAD, of which r²SCAN+rVV10 refined 1.", "barrier_meV_per_formula_unit": {"r²SCAN+rVV10": 27.8, "r²SCAN": 27.7, "PBEsol": 26.2, "LDA": 20.9, "HSE06": 27.7, "r²SCAN+rVV10 in VASP": 27.6}, "note": "Its rows of oxygen are in step at its top, as at a saddle of uniform reversal, though a single atom can lead the motion there.", "r²SCAN+rVV10": {"barrier_eV_per_cell": 0.89, "rows_of_oxygen_at_the_top": {"under a fifth of the way": 0, "on their way": 8, "over four fifths of the way": 0}}, "top": {"r²SCAN+rVV10": {"a_b_c_A": [5.259, 5.11, 5.119], "volume_per_cation_site_A3": 34.39, "by_element": {"Ce": {"coordination": 7.5, "bond_A": 2.295, "bader_charge_e": 2.42}, "Zr": {"coordination": 6.4, "bond_A": 2.14, "bader_charge_e": 2.69}, "O": {"coordination": 3.2, "bond_A": 2.149, "bader_charge_e": -1.34}}, "mean_anion_shifts_from_fluorite_A": {"tetragonal_along_a": 0.299, "polar_along_c": 0.125, "antipolar_along_c": 0.096}}, "gap_eV": {"r²SCAN+rVV10": 2.49, "HSE06": 4.0}}}, "changes": {"from": "ZrO2 with Ce on 6.25% of the cation sites, stress-free", "the barrier to uniform reversal by the tetragonal structure, in meV per formula unit": {"r²SCAN+rVV10": -3.8, "r²SCAN": -3.7, "PBEsol": -3.6, "HSE06": -3.3, "methods_agree_on_the_sign": "yes"}, "the barrier to uniform reversal with the layers changing roles, in meV per formula unit": {"r²SCAN+rVV10": -2.3, "r²SCAN": -2.3, "PBEsol": -2.3, "HSE06": -2.1, "methods_agree_on_the_sign": "yes"}, "the barrier to uniform reversal across the cation planes, in meV per formula unit": {"r²SCAN+rVV10": -2.4, "r²SCAN": -2.1, "PBEsol": -1.9, "LDA": -2.2, "HSE06": -1.8, "methods_agree_on_the_sign": "too close to tell"}, "the barrier on the lowest free path found, in meV per formula unit": {"r²SCAN+rVV10": -3.5, "r²SCAN": -3.1, "PBEsol": -3.6, "LDA": -4.9, "HSE06": -2.9, "methods_agree_on_the_sign": "yes", "note": "The two paths lead to different reversed states, by different routes, which the methods can rank differently. The two paths differ in kind, as only one has its rows in step at its top."}, "the polarisation that reverses by the tetragonal structure, in μC/cm²": {"r²SCAN+rVV10": -0.1, "r²SCAN": -0.3, "PBEsol": -0.2, "LDA": -0.2, "methods_agree_on_the_sign": "too close to tell"}, "the polarisation that reverses across the cation planes, in μC/cm²": {"r²SCAN+rVV10": 0.0, "r²SCAN": 0.1, "PBEsol": 0.1, "LDA": 0.1, "methods_agree_on_the_sign": "too close to tell"}}, "r²SCAN+rVV10_structure_at_the_top_by_the_tetragonal_structure": {"cell_A": [[10.52, 0.0, 0.0], [0.0, 10.223, 0.0], [0.0, 0.0, 10.237]], "fractional_positions": {"Ce": "0.9991 0.0013 0.0221; 0.7453 0.7474 0.0206", "Zr": "0.9939 0.0029 0.5275; 0.0105 0.2463 0.2783; 0.0063 0.2504 0.7722; 0.9969 0.4988 0.0243; 0.9939 0.5044 0.5254; 0.0081 0.7467 0.2784; 0.0075 0.7413 0.7752; 0.2594 0.0017 0.2770; 0.2574 0.0058 0.7781; 0.2465 0.2514 0.0261; 0.2441 0.2455 0.5267; 0.2589 0.5052 0.2780; 0.2587 0.5034 0.7769; 0.2456 0.7471 0.0275; 0.2427 0.7466 0.5282; 0.4928 0.0037 0.0257; 0.4916 0.0044 0.5269; 0.5094 0.2456 0.2767; 0.5069 0.2483 0.7780; 0.4931 0.5035 0.0293; 0.4939 0.5038 0.5276; 0.5094 0.7459 0.2790; 0.5023 0.7490 0.7751; 0.7590 0.0055 0.2797; 0.7542 0.0045 0.7732; 0.7438 0.2469 0.0277; 0.7437 0.2455 0.5267; 0.7604 0.5026 0.2771; 0.7543 0.4979 0.7727; 0.7426 0.7461 0.5262", "O": "0.1524 0.1211 0.1506; 0.1053 0.1163 0.3983; 0.1469 0.1139 0.6448; 0.1125 0.1287 0.8914; 0.0875 0.3581 0.1296; 0.1673 0.3610 0.3795; 0.0897 0.3611 0.6284; 0.1604 0.3710 0.8846; 0.1506 0.6127 0.1468; 0.1058 0.6169 0.3994; 0.1457 0.6153 0.6496; 0.1064 0.6221 0.9004; 0.0998 0.8555 0.1382; 0.1663 0.8614 0.3828; 0.0846 0.8574 0.6294; 0.1539 0.8688 0.8836; 0.3993 0.1359 0.1479; 0.3556 0.1339 0.3989; 0.3958 0.1331 0.6500; 0.3559 0.1333 0.8994; 0.3380 0.3938 0.1291; 0.4180 0.3913 0.3778; 0.3393 0.3879 0.6302; 0.4112 0.3877 0.8815; 0.3968 0.6381 0.1469; 0.3555 0.6352 0.3985; 0.3952 0.6327 0.6473; 0.3542 0.6328 0.8972; 0.3392 0.8933 0.1278; 0.4155 0.8911 0.3785; 0.3361 0.8885 0.6317; 0.4038 0.8866 0.8819; 0.6484 0.1140 0.1484; 0.6056 0.1155 0.3994; 0.6443 0.1175 0.6476; 0.6031 0.1209 0.8991; 0.5855 0.3549 0.1254; 0.6675 0.3581 0.3777; 0.5906 0.3630 0.6310; 0.6620 0.3613 0.8791; 0.6402 0.6085 0.1537; 0.6054 0.6168 0.4020; 0.6465 0.6170 0.6494; 0.6010 0.6163 0.8952; 0.5865 0.8634 0.1323; 0.6671 0.8578 0.3756; 0.5833 0.8577 0.6233; 0.6462 0.8710 0.8732; 0.8924 0.1422 0.1533; 0.8558 0.1322 0.4027; 0.8964 0.1339 0.6495; 0.8524 0.1293 0.8966; 0.8349 0.3941 0.1256; 0.9166 0.3896 0.3788; 0.8410 0.3874 0.6294; 0.9113 0.3802 0.8822; 0.9029 0.6286 0.1511; 0.8552 0.6326 0.3988; 0.8960 0.6351 0.6446; 0.8606 0.6187 0.8923; 0.8477 0.8885 0.1413; 0.9173 0.8893 0.3807; 0.8321 0.8951 0.6228; 0.8962 0.8749 0.8743"}}, "run_times": ["tighter r²SCAN+rVV10 relaxations of the phases in our DFT code, 4 runs (96 atoms): 58 to 119 s each on 8 vCPUs (AMD EPYC, Intel Xeon).", "one route's r²SCAN+rVV10 relaxations and elastic bands in our DFT code, with starts and steps from PET-MAD, 3 runs (96 atoms): 1,071 to 1,982 s each on 8 vCPUs (Intel Xeon).", "a search for paths with PET-MAD, and its r²SCAN+rVV10 saddles in our DFT code, 2 runs (96 atoms): 1,066 to 1,457 s each on 16 vCPUs (Intel Xeon).", "r²SCAN+rVV10 single points in our DFT code, with a search for lower electronic states and Bader charges (96 atoms): 1,486 s on 8 vCPUs (Intel Xeon).", "the phases, bands and saddle relaxed again in r²SCAN, in our DFT code, with steps from PET-MAD (96 atoms): 1,708 s on 8 vCPUs (Intel Xeon).", "tighter r²SCAN relaxations of the phases in our DFT code (96 atoms): 543 s on 8 vCPUs (Intel Xeon).", "r²SCAN single points in our DFT code, with a search for lower electronic states (96 atoms): 1,904 s on 8 vCPUs (Intel Xeon).", "the phases, bands and saddle relaxed again in PBEsol, in our DFT code, with steps from PET-MAD (96 atoms): 3,229 s on 8 vCPUs (Intel Xeon).", "tighter PBEsol relaxations of the phases in our DFT code (96 atoms): 243 s on 8 vCPUs (Intel Xeon).", "PBEsol single points in our DFT code, with a search for lower electronic states (96 atoms): 976 s on 8 vCPUs (Intel Xeon).", "the phases, bands and saddle relaxed again in LDA, in our DFT code, with steps from PET-MAD (96 atoms): 2,585 s on 8 vCPUs (Intel Xeon).", "tighter LDA relaxations of the phases in our DFT code (96 atoms): 210 s on 8 vCPUs (Intel Xeon).", "LDA single points in our DFT code, with a search for lower electronic states (96 atoms): 969 s on 8 vCPUs (Intel Xeon).", "HSE06 single points in our DFT code, with a search for lower electronic states (96 atoms): 2,893 s on 16 vCPUs (AMD EPYC).", "r²SCAN+rVV10 single points in our DFT code, with a search for lower electronic states and Berry phases (96 atoms): 4,223 s on 8 vCPUs (Intel Xeon).", "r²SCAN single points in our DFT code, with a search for lower electronic states and Berry phases (96 atoms): 2,923 s on 8 vCPUs (Intel Xeon).", "PBEsol single points in our DFT code, with a search for lower electronic states and Berry phases (96 atoms): 1,758 s on 8 vCPUs (Intel Xeon).", "LDA single points in our DFT code, with a search for lower electronic states and Berry phases (96 atoms): 1,399 s on 8 vCPUs (Intel Xeon)."]}